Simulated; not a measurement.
{"formula": "NaGa2I3", "space_group": "I4/mmm", "property": "relaxed structure and formation energy", "method": {"name": "r²SCAN+rVV10", "program": "our DFT code"}, "notes": ["A learned potential took the relaxation's first steps, and DFT finished it. No distortion of lower symmetry was looked for, except any that an order of spins or orbitals brings, so the crystal may be unstable against one.", "The values with spin–orbit coupling rest on a further run, with no atom moved. All the others leave it out. In our tests on six compounds, our DFT code and VASP differed by 0.01 eV per atom on average in the coupling's effect on the formation energy.", "The hull is built from a list of measured and predicted phases of these elements, in the same method. Most of those were relaxed by a learned potential and then loosely by DFT, which in a few left the potential's cell as it was.", "A label such as I1 counts that element's sites, in the structure's order.", "The formation energy is relative to bcc Na, α-Ga and solid I₂.", "Our list of phases has no other structure of this formula, so none was compared.", "The gap of a halide in r²SCAN+rVV10 is typically 25 to 35% too narrow, by our tests."], "structure": {"cell": {"a": 4.578, "c": 19.449}, "sites": [["Na", "2a", 0, 0, 0], ["Ga", "4e", 0, 0, 0.3342], ["I", "2b", 0, 0, 0.5], ["I", "4e", 0, 0, 0.1634]], "relaxed_in": "r²SCAN+rVV10", "before_relaxation": {"source": "a calculated one from the Alexandria database", "space_group": "I4/mmm", "cell": {"a": 4.76, "c": 19.57}, "sites": [["Na", "2a", 0, 0, 0], ["Ga", "4e", 0, 0, 0.3345], ["I", "2b", 0, 0, 0.5], ["I", "4e", 0, 0, 0.1633]]}}, "values": {"formation_energy_eV_per_atom": -0.666, "energy_above_hull_meV_per_atom": 96, "cohesive_energy_eV_per_atom": 2.59, "band_gap_eV": 1.86, "gap_is_direct": false, "least_direct_gap_eV": 1.88, "density_g_per_cm3": 4.43, "volume_Å3_per_atom": 33.96, "magnetic_order": "none", "formation_energy_with_spin_orbit_eV_per_atom": -0.653, "band_gap_with_spin_orbit_eV": 1.81, "least_direct_gap_with_spin_orbit_eV": 1.84, "dimensions_of_bonding": 3, "is_polar": false, "nearest_neighbours_Å": {"Na–I": 3.18, "Ga–I": 3.22}, "neighbours": {"Na": "6 I (2 at 3.18 and 4 at 3.24 Å) [NaI₆ octahedron]", "Ga": "6 I (1 at 3.22, 4 at 3.24 and 1 at 3.32 Å) [GaI₆ octahedron]", "I1": "2 Ga at 3.22 Å and 4 Na at 3.24 Å", "I2": "1 Na at 3.18 Å and 5 Ga (4 at 3.24 and 1 at 3.32 Å)"}, "lowest_mixture_of_other_formulas": [{"formula": "NaGaI3", "space_group": "P2_1/m", "share_of_atoms": 0.833, "formation_energy_eV_per_atom": -0.915, "structure_is_by_analogy": true}, {"formula": "Ga", "share_of_atoms": 0.167}], "energy_above_that_mixture_meV_per_atom": 96}, "notes_on_the_results": {"notes": ["Through its 6 I, Na shares edges with 4 Na and 8 Ga, and corners with 4 Na (Na–I–Na 180°) and 2 Ga. Through its 6 I, Ga shares edges with 4 Na and 8 Ga, and corners with 1 Na and 5 Ga (Ga–I–Ga 178 to 180°).", "No moments survive from a start with parallel spins.", "The band gap is indirect, from a point near k = (0.45, 0, 0.9) to the zone-boundary point k = (0.5, 0, 0.5). At their nearest, the two edges' k-points lie 0.14 Å⁻¹ apart. The least direct gap lies at the zone-boundary point k = (0.5, 0, 0.5). Here k is in the reciprocal axes of the conventional cell."], "on_the_method": {"known_error": "On compounds with a large volume per atom in our tests, it missed measured formation enthalpies by 0.06 eV per atom and volumes by 1.7% on average. Its competing phases and elements may have used any of our builds. Put on one zero, their energies agreed within 0.13 meV per atom in nine of ten, but about one magnetic run in fifty ended in another state."}}, "run_times": {"relaxation_and_ground_state": ["The learned potential PET-MAD, first guess at the structure, which DFT may not use (6 atoms): 16 s on 4 vCPUs (AMD EPYC).", "Our DFT code, r²SCAN+rVV10 single point, 2 runs (6 atoms): 8 s (36 k-points) and 11 s (75 k-points, spin-polarised) on 4 vCPUs (Intel Xeon).", "Our DFT code, r²SCAN+rVV10 relaxation (6 atoms, 75 k-points, 6 steps): 19 s on 4 vCPUs (Intel Xeon).", "Our DFT code, r²SCAN+rVV10 relaxation (6 atoms, 243 k-points, 4 steps): 11 s on 16 vCPUs (Intel Xeon).", "Our DFT code, r²SCAN+rVV10 single point with band energies, 4 runs (6 atoms, 75 k-points): from 6 s (bands at 11 k-points) to 20 s (bands at 50 k-points) on 4 vCPUs (Intel Xeon), summing to 45 s.", "Our DFT code, r²SCAN+rVV10+SOC single point with band energies (6 atoms, 36 k-points, bands at 10 k-points): 18 s on 4 vCPUs (Intel Xeon).", "Together these used 11 vCPU-minutes."]}}